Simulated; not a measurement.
{"formula": "Sc4Zr2C3S3", "space_group": "C2/c", "property": "orbital make-up of the electronic states", "method": {"name": "r²SCAN, with Löwdin's projections of the states", "program": "our DFT code", "known_error": "In our tests on 61 crystals, our DFT code and VASP agreed within 0.05 eV on a centre and 1 point on a share nine times in ten, but another choice of orbitals often changes a share by 10 to 60% of itself, and typically moves a centre by 0.1 eV, or by 0.3 for an early metal's d and 0.7 for a metal's p."}, "notes": ["Our DFT code projects the states on free atoms' orbitals, made orthogonal by Löwdin's method, and our own script averages over energy, so counts and shares are approximate.", "A shell's centre is the mean energy of the middle 80% of its filled states, over all its element's atoms, and its marks are the means around their 10% and 90% points. Its count includes its share of the bonds, so a formally empty shell has one too.", "Energies are from the Fermi level, and states are counted down to −17 eV. A shell may have gaps between its marks, so its centre is a mean and needn't be a level. Weight in a distant band can pull a mark far out, and the centre too.", "Densities of states are of both spins, and are converged to about 5%, except beside narrow peaks and in dips. Those at the Fermi level are averaged over about 0.1 eV, so beside a steep edge they take in its tail.", "The rest of the states lies in shells that aren't named, such as most elements' outer s, or in no orbital, as between the atoms. Most metals' empty p shells aren't projected on, so their neighbours' counts and shares take in part of that weight.", "The d shell of Sc is wide enough to take in part of the neighbours' states, so its weight in the filled states and at the Fermi level can be too high."], "values": {"filled_shells": {"Sc 3d": {"electrons_per_atom": 1.8, "centre_eV": null, "lower_mark_eV": null, "upper_mark_eV": -0.7}, "Zr 4d": {"electrons_per_atom": 2.8, "centre_eV": null, "lower_mark_eV": null, "upper_mark_eV": -0.9}, "C 2p": {"electrons_per_atom": 3.5, "centre_eV": -2.65, "lower_mark_eV": -3.9, "upper_mark_eV": -1.9}, "S 3p": {"electrons_per_atom": 4.8, "centre_eV": -4.6, "lower_mark_eV": -6.0, "upper_mark_eV": -2.7}}, "states_at_the_fermi_level_per_eV_per_atom": 0.29, "mean_states_per_eV_per_atom_in_ranges_from_the_fermi_level": {"−1.5 to 0 eV": 0.12, "−0.3 to 0 eV": 0.24, "0 to 0.3 eV": 0.36, "0 to 1.5 eV": 0.31}, "shares_at_the_fermi_level_percent": {"Sc 3d": 52, "Zr 4d": 34, "C 2p": 5, "S 3p": 4, "the rest": 4}, "states_at_the_fermi_level_per_eV_per_atom_of_its_element": {"Sc 3d": 0.45, "Zr 4d": 0.6, "C 2p": 0.063, "S 3p": 0.047}}, "structure": {"cell": {"a": 10.31, "b": 5.955, "c": 12.499, "beta": 106.03}, "sites": [["Sc", "8f", 0.118, 0.08, 0.1036], ["Sc", "8f", 0.214, 0.0858, 0.3964], ["Zr", "8f", 0.052, 0.415, 0.9002], ["C", "4c", 0.25, 0.25, 0], ["C", "8f", 0.0807, 0.2576, 0.5], ["S", "4e", 0, 0.9194, 0.25], ["S", "8f", 0.1679, 0.4158, 0.25]], "relaxed_in": "r²SCAN", "starting_structure": "a calculated one from the Open Quantum Materials Database"}, "ground_state": {"method": "r²SCAN", "program": "our DFT code", "energy_above_hull_meV_per_atom": 26, "magnetic_order": "none"}, "notes_on_the_results": {"notes": ["Part of Sc 3d lies far down, among the s bands, which pull its lower mark down to −9.0 eV, and can pull its centre too, which comes out at −3.26 eV, so neither is given as a value.", "Part of Zr 4d lies far down, among the s bands, which pull its lower mark down to −9.5 eV, and can pull its centre too, which comes out at −3.67 eV, so neither is given as a value.", "Within 1.5 eV of the Fermi level the density of states, per eV and atom and averaged over about 0.1 eV, is highest (0.48) at the upper end of that range. Within 1.5 eV of the Fermi level it is lowest (0.025) at −1.10 eV."]}, "run_times": {"this_property": ["Our DFT code, r²SCAN single point with density of states (24 atoms, 7×7×7 k-mesh, 13×13×13 k-mesh for the density of states): 2.1 min on 16 vCPUs (AMD EPYC)."]}}